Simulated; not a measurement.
{"formula": "Ba2CaIn2As4", "space_group": "C2/m", "property": "relaxed structure and formation energy", "method": {"name": "r²SCAN+rVV10", "program": "dft", "known_error": "On compounds with a large volume per atom in our tests, it missed measured formation enthalpies by 0.06 eV per atom and volumes by 1.7% on average. Its competing phases and elements may have used one too. Put on one zero, their energies agreed within 0.13 meV per atom in nine of ten, but about one magnetic run in fifty ended in another state."}, "notes": ["A learned potential took the relaxation's first steps, and DFT finished it. No distortion of lower symmetry was looked for, except any that an order of spins or orbitals brings, so the crystal may be unstable against one.", "The hull is built from a list of measured and predicted phases of these elements, in the same method. Most of those were relaxed by a learned potential and then loosely by DFT, which in a few left the potential's cell as it was.", "A label such as As1 counts that element's sites, in the structure's order.", "The formation energy is relative to bcc Ba, fcc Ca, fcc In and grey As.", "Our list of phases has no other structure of this formula, so none was compared."], "caution": "Some of these results are doubtful; see the notes after them.", "values": {"formation_energy_eV_per_atom": -1.059, "energy_above_hull_meV_per_atom": 8, "cohesive_energy_eV_per_atom": 3.75, "band_gap_eV": 0.47, "gap_is_direct": false, "least_direct_gap_eV": 0.62, "density_g_per_cm3": 5.43, "volume_Å3_per_atom": 28.7, "magnetic_order": "none", "dimensions_of_bonding": 3, "is_polar": false, "nearest_neighbours_Å": {"In–As": 2.57, "Ca–As": 3.01, "Ba–As": 3.38}, "neighbours": {"Ba": "7 As at 3.38 to 3.48 Å", "Ca": "6 As (4 at 3.01 and 2 at 3.34 Å) [CaAs₆ octahedron, uneven bonds]", "In": "4 As (1 at 2.57, 2 at 2.69 and 1 at 2.85 Å) [InAs₄ tetrahedron, uneven bonds, angles 103 to 119°]", "As1": "3 In (2 at 2.69 and 1 at 2.85 Å), 1 Ca at 3.34 Å and 3 Ba (1 at 3.45 and 2 at 3.48 Å)", "As2": "1 In at 2.57 Å, 2 Ca at 3.01 Å and 4 Ba (2 at 3.38 and 2 at 3.41 Å)"}, "shortest_distances_of_other_pairs_Å": {"In–In": 3.44, "Ca–In": 3.48, "Ba–Ba": 3.82, "Ba–In": 3.9}, "lowest_mixture_of_other_formulas": [{"formula": "Ba3In2As4", "space_group": "C2/c", "share_of_atoms": 0.667, "formation_energy_eV_per_atom": -1.081, "structure_is_by_analogy": true}, {"formula": "Ca3In2As4", "space_group": "Pnnm", "share_of_atoms": 0.333, "formation_energy_eV_per_atom": -1.04, "structure_is_from": "the Materials Project"}], "energy_above_that_mixture_meV_per_atom": 8}, "structure": {"cell": {"a": 16.334, "b": 4.285, "c": 7.789, "beta": 108.65}, "sites": [["Ba", "4i", 0.1224, 0, 0.5502], ["Ca", "2a", 0, 0, 0], ["In", "4i", 0.3339, 0, 0.0109], ["As", "4i", 0.2136, 0, 0.2073], ["As", "4i", 0.4827, 0, 0.2579]], "relaxed_in": "r²SCAN+rVV10", "before_relaxation": {"source": "a calculated one from the Alexandria database", "space_group": "C2/m", "cell": {"a": 16.584, "b": 4.349, "c": 7.833, "beta": 108.1}, "sites": [["Ba", "4i", 0.1235, 0, 0.5517], ["Ca", "2a", 0, 0, 0], ["In", "4i", 0.3342, 0, 0.0101], ["As", "4i", 0.2135, 0, 0.2085], ["As", "4i", 0.4818, 0, 0.2602]]}}, "notes_on_the_results": {"notes": ["With a gap as narrow as this crystal's, r²SCAN+rVV10 can put the wrong valley lowest, as it does in Ge.", "Through its 7 As, Ba shares faces with 3 Ba and 1 Ca, edges with 4 Ba, 1 Ca and 3 In, and corners with 6 Ca and 7 In. Through its 6 As, Ca shares faces with 2 Ba, edges with 2 Ba, 2 Ca and 4 In, and corners with 12 Ba and 2 In. Through its 4 As, In shares edges with 3 Ba, 2 Ca and 2 In, and corners with 7 Ba, 1 Ca and 2 In (In–As–In 106°).", "No moments survive from a start with parallel spins.", "The band gap is indirect, from a point near k = (0.93, 0.09, 0) to the zone-boundary point k = (1, 0, −0.5). The least direct gap lies at the zone-boundary point k = (1, 0, 0). Here k is in the reciprocal axes of the conventional cell.", "In r²SCAN+rVV10, a gap as narrow as this crystal's is often half the real one, or less."]}, "run_times": {"relaxation_and_ground_state": ["The learned potential PET-MAD, first guess at the structure, which DFT may not use (9 atoms): 13 s on 4 vCPUs (AMD EPYC).", "r²SCAN+rVV10 single point, 2 runs (9 atoms): 17 s (36 k-points, spin-polarised) and 22 s (160 k-points) on 4 vCPUs (AMD EPYC).", "r²SCAN+rVV10 relaxation (9 atoms, 80 k-points, 6 steps): 9 s on 16 vCPUs (AMD EPYC).", "r²SCAN+rVV10 single point with band energies, 2 runs (9 atoms, 96 k-points): 9 s (bands at 40 k-points) and 14 s (bands at 178 k-points) on 16 vCPUs (AMD EPYC).", "Together these used 12 vCPU-minutes."]}}